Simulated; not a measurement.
{"formula": "K3B3O4(OH)4·2H2O", "space_group": "Cmc2_1", "property": "electronic permittivity and Born charges", "method": {"name": "HSE06 perturbation theory, with the ions held, on the structure from r²SCAN", "program": "dft", "known_error": "In our tests of HSE06 on 19 crystals without moments, the electronic permittivity was typically 2% from the measured one, and at worst 35% too low, but no tested crystal was molecular or hydrogen-bonded."}, "notes": ["The indices and the reflectance, at normal incidence, hold well below the gap and above the vibrations, and the polarisability is by Clausius and Mossotti's relation. A single permittivity is a mean over directions, and the single index and the reflectance follow from the mean electronic permittivity. The principal indices are listed lowest first, and the birefringence is their spread.", "Tensors have x along a and y in the plane of a and b, and a Born tensor is that of the atom at its site's listed position, with a row for each direction of the field. An element's sites are numbered in the structure's order.", "The structure's stability wasn't tested in HSE06.", "The remaining notes are on the crystal's structure and ground state.", "The gap in r²SCAN is typically 20 to 30% too narrow, by our tests."], "structure": {"cell": {"a": 13.612, "b": 7.797, "c": 8.989}, "sites": [["K", "4a", 0, 0.0623, 0], ["K", "8b", 0.2116, 0.4519, 0.0077], ["H", "8b", 0.0776, 0.272, 0.5356], ["H", "8b", 0.1007, 0.2225, 0.7596], ["H", "8b", 0.1601, 0.0484, 0.77], ["H", "8b", 0.2321, 0.2184, 0.2403], ["B", "4a", 0, 0.4779, 0.7421], ["B", "8b", 0.092, 0.2522, 0.3052], ["O", "4a", 0, 0.1685, 0.2745], ["O", "4a", 0, 0.3115, 0.697], ["O", "8b", 0.0882, 0.438, 0.2657], ["O", "8b", 0.1249, 0.2319, 0.4616], ["O", "8b", 0.1592, 0.1672, 0.8077], ["O", "8b", 0.169, 0.1677, 0.2122]], "relaxed_in": "r²SCAN", "starting_structure": "a measured one from the Crystallography Open Database"}, "values": {"electronic_permittivity": 2.27, "refractive_index": 1.51, "principal_refractive_indices": [1.478, 1.519, 1.522], "birefringence": 0.044, "reflectance_below_the_gap": 0.041, "electronic_polarisability_Å3_per_formula_unit": 16.9, "electronic_permittivity_tensor": [[2.32, 0, 0], [0, 2.31, 0], [0, 0, 2.18]], "born_charges_e": [{"site": "K1", "mean": 1.18, "tensor": [[1.08, 0, 0], [0, 1.17, 0.13], [0, 0.12, 1.28]]}, {"site": "K2", "mean": 1.2, "tensor": [[1.21, -0.09, -0.02], [-0.08, 1.18, -0.01], [-0.01, -0.02, 1.2]]}, {"site": "H1", "mean": 0.54, "tensor": [[0.47, -0.03, -0.26], [-0.07, 0.34, 0.15], [-0.31, 0.14, 0.82]]}, {"site": "H2", "mean": 0.7, "tensor": [[1.04, -0.51, 0.32], [-0.56, 0.61, -0.27], [0.29, -0.22, 0.43]]}, {"site": "H3", "mean": 0.59, "tensor": [[0.29, -0.01, -0.04], [-0.08, 1.15, 0.16], [-0.06, 0.11, 0.34]]}, {"site": "H4", "mean": 0.54, "tensor": [[0.85, 0.25, 0.11], [0.24, 0.42, 0.04], [0.08, 0.02, 0.36]]}, {"site": "B1", "mean": 1.91, "tensor": [[2.26, 0, 0], [0, 2.78, 0.74], [0, 0.86, 0.69]]}, {"site": "B2", "mean": 2.22, "tensor": [[2.34, -0.23, 0.03], [-0.17, 2.19, -0.02], [0.07, -0.17, 2.12]]}, {"site": "O1", "mean": -1.59, "tensor": [[-2.18, 0, 0], [0, -1.38, -0.13], [0, -0.05, -1.21]]}, {"site": "O2", "mean": -1.85, "tensor": [[-1.76, 0, 0], [0, -2.24, -0.32], [0, -0.4, -1.54]]}, {"site": "O3", "mean": -1.56, "tensor": [[-1.69, 0.48, -0.14], [0.49, -2.04, 0.34], [-0.19, 0.43, -0.96]]}, {"site": "O4", "mean": -1.37, "tensor": [[-1.18, 0.05, -0.1], [0.06, -1.09, 0.02], [-0.06, 0.01, -1.85]]}, {"site": "O5", "mean": -1.28, "tensor": [[-1.46, 0.12, -0.03], [0.23, -1.46, 0.14], [-0.04, 0.11, -0.92]]}, {"site": "O6", "mean": -1.4, "tensor": [[-1.59, 0.19, 0.31], [0.15, -1.45, -0.09], [0.26, -0.04, -1.15]]}]}, "ground_state": {"method": "r²SCAN", "program": "dft", "energy_above_hull_meV_per_atom": 0, "magnetic_order": "none"}, "run_times": {"this_property": ["HSE06 single point (48 atoms, 8 k-points): 27 s on 16 vCPUs (AMD EPYC).", "HSE06 DFPT permittivity and Born charges with their ground state (48 atoms, 8 k-points, further k-points of its own for the field's response): 73 s on 16 vCPUs (AMD EPYC).", "Together these used 27 vCPU-minutes."]}}